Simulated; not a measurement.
{"formula": "MgHgO2", "space_group": "R-3m", "property": "point defect", "of": {"defect": "interstitial Hg"}, "method": {"name": "DD-RSH-CAM supercell at one k-point, with the atoms held where r²SCAN left them after a search in PBEsol, and corrected for its size", "program": "VASP 6.6.1, with our DFT code for the band gap and the permittivities, and pydefect 0.10.1 for the correction", "known_error": "This sort of defect wasn't checked systematically, but donors' levels deeper than 0.1 eV were 0.4 eV from measured ones on average, and anion vacancies' 0.2 eV."}, "notes": ["Charges from +2 to −2 were calculated, in a supercell of 64 atoms whose images lie 9.5 Å apart. There, at one mean-value k-point, away from Γ, VASP relaxed twelve defect structures with PBEsol, and then, with r²SCAN, the best at each charge that the defect held. A relaxation stops, often at its first step in the second functional, once it is predicted to gain under 4 meV more in the first or 8 meV in the second, and that gain is counted. One that runs out of steps may have up to 50 meV left. The size correction (after Kumagai and Oba) uses a static permittivity of 7.3 to 9.9 by axis.", "Each charge's spin was chosen at a k-point that splits degenerate levels, and in PBEsol unless another came close there, so a higher one may be the true one. Only its likeliest places were calculated, so a lower one may have been missed. Only the nearest neighbours are listed, so longer bonds may be left out.", "The remaining notes are on the crystal's structure and ground state.", "The gap in r²SCAN is typically 20 to 30% too narrow, by our tests.", "With spin–orbit coupling a gap in r²SCAN is usually too narrow, so it needn't be nearer the real one than the gap without."], "caution": "Some of these results are doubtful; see the notes after them.", "values": {"host_band_gap_eV": 4.3, "stable_charges": [2, 1, 0, -1], "transition_levels": [{"charges": "+2/+1", "above_valence_band_eV": 2.85, "below_conduction_band_eV": 1.45}, {"charges": "+1/0", "above_valence_band_eV": 3.43, "below_conduction_band_eV": 0.87}, {"charges": "0/-1", "above_valence_band_eV": 3.49, "below_conduction_band_eV": 0.81}]}, "structure": {"cell": {"a": 3.199, "c": 18.042}, "sites": [["Mg", "3a", 0, 0, 0], ["Hg", "3b", 0, 0, 0.5], ["O", "6c", 0, 0, 0.3905]], "relaxed_in": "r²SCAN", "starting_structure": "a calculated one, made by putting other elements into a structure from the Materials Project or the Crystallography Open Database and relaxing it with the learned potential PET-OMat"}, "ground_state": {"method": "r²SCAN", "program": "our DFT code", "energy_above_hull_meV_per_atom": 0, "magnetic_order": "none"}, "notes_on_the_results": {"notes": ["VASP then ran DD-RSH-CAM on five of the defect's structures and on the perfect cell, with the atoms held. Those are the states that were stable in r²SCAN or might become so, and the hybrid hasn't tested any other charge. The valence-band top is the perfect cell's highest level, moved by r²SCAN's step from its k-point to the true top, and the gap of 4.3 eV is DD-RSH-CAM's by our DFT code. These values leave out spin–orbit coupling, which narrows the ground state's gap by 0.13 eV. DD-RSH-CAM's share of exact exchange falls from 100% at short range to 21% at long range, which is the inverse of the crystal's electronic permittivity, and is half way between at 0.4 Å.", "As the Fermi level rises through the gap, the defect's charge goes from +2 to +1, then 0, then −1. (+2/+1) lies 2.85 eV above the valence-band top and 1.45 eV below the conduction-band bottom. (+1/0) lies 3.43 eV above the valence-band top and 0.87 eV below the conduction-band bottom. (0/−1) lies 3.49 eV above the valence-band top and 0.81 eV below the conduction-band bottom.", "Counting from the valence-band top, the study from r²SCAN's energies, in HSE06's gap of 3.2 eV, has (+2/+1) at 1.99 eV; (+1/0) at 2.30 eV; (0/−1) at 2.83 eV. That puts (+2/+1) 1.22 eV, (+1/0) 0.91 eV and (0/−1) 0.39 eV below HSE06's conduction-band bottom.", "At a charge of +2, it has 3 O at 2.06 to 2.43 Å, and one Mg atom has moved 0.9 Å away from it. At a charge of +1, with one unpaired electron and 78% of the atoms' spin on two O and one Hg, it has 3 O at 2.21 to 2.65 Å, 1 Mg at 2.57 Å and 2 Hg at 2.66 Å. At a charge of 0, it has 3 O at 2.35 Å and 3 Hg at 2.59 Å. At a charge of −1, with one unpaired electron and 64% of the atoms' spin on two Hg and four O, it has 1 O at 2.08 Å, and one Hg atom has moved 1.3 Å away from it.", "The charge 0 is stable by only 0.03 eV, which is within this method's error, so it may not be stable at all. In our tests on nine oxides of Zn, Cd or main-group metals, DD-RSH-CAM's gap was always wider than the measured one, by 0.7 eV on average. So this gap may be too wide, and levels may lie nearer one edge or both than is given."]}, "run_times": {"this_property": ["Our DFT code, r²SCAN DFPT permittivity and Born charges with their ground state (4 atoms, 338 k-points, further k-points of its own for the field's response): 3 s on one H100 GPU.", "Our DFT code, RPA@r²SCAN dielectric matrix at one q-point with its ground state (4 atoms, 16 k-points, 478 empty bands, 150 eV screening cutoff): 4 s on 4 vCPUs (AMD EPYC).", "Our DFT code, DD-RSH-CAM single point (4 atoms, 196 k-points): 9 s on 16 vCPUs (Intel Xeon 6975P-C).", "Our DFT code, DD-RSH-CAM's screened stand-in single point with band energies (4 atoms, 196 k-points, bands at 3 k-points): 25 s on 16 vCPUs (Intel Xeon).", "Our DFT code, r²SCAN single point (4 atoms, 196 k-points): 3 s on 4 vCPUs (AMD EPYC 9R45).", "Our DFT code, HSE06 single point with band energies (4 atoms, 196 k-points, bands at 3 k-points): 15 s on 16 vCPUs (Intel Xeon).", "Our DFT code, r²SCAN single point with band energies (4 atoms, 432 k-points, bands at 4 k-points): 4 s on 4 vCPUs (Intel Xeon 6975P-C).", "Our DFT code, r²SCAN DFPT Γ-point phonons, permittivity and Born charges with their ground state (4 atoms, 338 k-points, further k-points of its own for the field's response): 25 s on 4 vCPUs (Intel Xeon 6975P-C).", "pydefect, finite-size charge corrections, 19 runs: 1 to 3 s each on 4 vCPUs, summing to 42 s.", "Its runs, timed or not, include those on the perfect crystal, and the semilocal search for the defect's structures."]}}